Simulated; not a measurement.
{"formula": "InCrTeO6", "space_group": "P-31c", "property": "relaxed structure and formation energy", "method": {"name": "r²SCAN+U (U = 1 eV on Cr)", "program": "dft", "known_error": "On oxides and halides with a U in our tests, it missed measured formation enthalpies by 0.03 eV per atom and volumes by 1% on average. Its competing phases and elements may have used any of our builds. Put on one zero, their energies agreed within 0.13 meV per atom in nine of ten, but about one magnetic run in fifty ended in another state."}, "notes": ["A learned potential took the relaxation's first steps, and DFT finished it. No distortion of lower symmetry was looked for, except any that an order of spins or orbitals brings, so the crystal may be unstable against one.", "The values with spin–orbit coupling rest on a further run, with no atom moved and the spins started along c. All the others leave it out.", "The hull is built from a list of measured and predicted phases of these elements, in the same method. Most of those were relaxed by a learned potential and then loosely by DFT, which in a few left the potential's cell as it was.", "The energies of the metals with a U, and of O₂, F₂ and Cl₂, each have a shift that is fitted to measured formation enthalpies.", "Our list of phases has no other structure of this formula, so none was compared.", "Its gap is called direct or indirect in the zone of the magnetic cell, which is twice as large as the crystal's primitive cell and folds its bands.", "In our tests on oxides, the gap in r²SCAN with a U missed measured ones by 0.5 eV on average, and was about as often too wide as too narrow.", "r²SCAN+U can choose the wrong magnetic order, or give one to a crystal that really has none."], "values": {"formation_energy_eV_per_atom": -1.78, "energy_above_hull_meV_per_atom": 13, "band_gap_eV": 1.77, "gap_is_direct": false, "least_direct_gap_eV": 1.97, "density_g_per_cm3": 6.29, "volume_Å3_per_atom": 11.45, "magnetic_order": "antiferromagnetic", "kind_of_order_is_decided_in_this_method": true, "net_moment_μB_per_formula_unit": 0.0, "formation_energy_with_spin_orbit_eV_per_atom": -1.771, "band_gap_with_spin_orbit_eV": 1.77, "dimensions_of_bonding": 3, "is_polar": false, "nearest_neighbours_Å": {"Te–O": 1.93, "Cr–O": 1.98, "In–O": 2.19}, "neighbours": {"In": "6 O at 2.19 Å [InO₆ octahedron]", "Cr": "6 O at 1.98 Å [CrO₆ octahedron, angles 81 to 94°]", "Te": "6 O at 1.93 Å [TeO₆ octahedron, angles 84 to 93°]", "O": "1 Te at 1.93 Å, 1 Cr at 1.98 Å and 1 In at 2.19 Å"}, "shortest_distances_of_other_pairs_Å": {"In–Cr": 3.73}, "lowest_mixture_of_other_formulas": [{"formula": "Cr2TeO6", "space_group": "P4_2/mnm", "share_of_atoms": 0.5, "formation_energy_eV_per_atom": -1.906}, {"formula": "In2TeO6", "space_group": "P321", "share_of_atoms": 0.5, "formation_energy_eV_per_atom": -1.68, "structure_is_from": "the Materials Project"}], "energy_above_that_mixture_meV_per_atom": 13}, "structure": {"cell": {"a": 5.097, "c": 9.161}, "sites": [["In", "2b", 0, 0, 0], ["Cr", "2c", "1/3", "2/3", 0.25], ["Te", "2d", "2/3", "1/3", 0.25], ["O", "12i", 0.0077, 0.3594, 0.6351]], "relaxed_in": "r²SCAN+U (U = 1 eV on Cr)", "before_relaxation": {"source": "a calculated one from the Open Quantum Materials Database", "space_group": "P-31c", "cell": {"a": 5.126, "c": 9.222}, "sites": [["In", "2b", 0, 0, 0], ["Cr", "2c", "1/3", "2/3", 0.25], ["Te", "2d", "2/3", "1/3", 0.25], ["O", "12i", 0.0075, 0.3596, 0.6338]]}}, "notes_on_the_results": {"notes": ["Through its 6 O, In shares corners with 6 Cr and 6 Te. Through its 6 O, Cr shares edges with 3 Te, and corners with 6 In. Through its 6 O, Te shares edges with 3 Cr, and corners with 6 In.", "The formation energy is relative to tetragonal In, Cr's fitted energy, trigonal Te and O₂'s fitted energy.", "The relaxed crystal is itself among the listed phases, one from OQMD.", "Occupations of the d shells' natural orbitals, out of 1 for each spin, with U = 1 eV on Cr: Cr, majority 0.98 × 3, 0.30 × 2 and minority 0.24 × 2, 0.09 × 2, 0.08."]}, "run_times": {"relaxation_and_ground_state": ["The learned potential PET-OMat, first guess at the structure, which DFT may not use (18 atoms): 8 s on 4 vCPUs (AMD EPYC).", "r²SCAN+U single point, 6 runs (18 atoms): from 9 s (48 k-points, light settings) to 20 s (48 k-points, spin-polarised) on 4 vCPUs, summing to 91 s.", "r²SCAN+U single point, 6 runs (spin-polarised): from 9 s (36 atoms, 24 k-points, light settings) to 36 s (36 atoms, 128 k-points) on 16 vCPUs (AMD EPYC), summing to 93 s.", "r²SCAN+U relaxation (18 atoms, 48 k-points, spin-polarised, 6 steps): 11 s on 16 vCPUs (AMD EPYC).", "r²SCAN+U single point with band energies, 3 runs (36 atoms, spin-polarised): from 20 s (16 k-points, bands at 11 k-points) to 58 s (128 k-points, bands at 46 k-points) on 16 vCPUs (AMD EPYC), summing to 1.9 min.", "r²SCAN+U+SOC single point with band energies (36 atoms, 16 k-points, bands at 11 k-points): 4.5 min on 16 vCPUs (AMD EPYC).", "Together these used 2.3 vCPU-hours."]}}